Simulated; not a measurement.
{"material": "Zn on AlGaN₂(000-1)", "family": "contacts to nitride semiconductors", "design": {"semiconductor": "AlGaN2", "face": "(000-1)", "contact": "Zn"}, "name": "Zn on AlGaN₂(000-1)", "semiconductor": "AlGaN2", "semiconductor_face": "(000-1)", "contact": "Zn", "contact_structure": "hcp", "contact_space_group": "P6_3/mmc", "spin": "none, so any magnetic order is left out", "terminating_element": null, "segregated_element": null, "method": "Periodic cells of alternating semiconductor and contact, each with two interfaces and its own orientation of the contact, which takes the strain. The learned potential PET-MAD chose each cell's endings and arrangement. Our DFT code then relaxed all but the semiconductor's middle in r²SCAN (PAW, 480 eV). A barrier joins r²SCAN's Fermi level to the bulk's HSE06 band edges through the electrostatic potential in that middle, with spin–orbit coupling in the valence edge. It is the named face's, and the interface energy is the mean of that face's and the opposite one's. The interface energy is against the bulk semiconductor and the strained contact, whose strain energy is the learned potential's, at the chemical potentials given, which are in the middle of any range that is left free, and against the pure element for any added atoms. That with no reservoir has each cell at the potentials that favour it least, of those that the two crystals allow with the difference between the two mixed elements held as given. A relaxation has settled once its forces are under 0.12 eV/Å and the next step promises under 0.03 eV, or once they are under 0.35 eV/Å and two steps have gained under 0.03 eV.", "check_against_measurements": {"summary": "This method failed its comparison with measurements on such contacts. Against published electron barriers of 13 contacts on GaN and AlN, it was 1.16 eV off (root mean square), though studies of n-type and p-type layers differ by more than that among themselves. Within one study, the difference between two contacts was 1.00 eV off, which is worse than the 0.42 eV of predicting none. AlGaN₂, BN, most compounds and interface energies are unchecked. That comparison came before the search was made to favour stoichiometric faces, and a rerun of most of its cases was still worse than predicting none. The calculated gaps of GaN and AlN are 3.15 and 5.61 eV, against a measured 3.43 (Liu et al., MRS Proceedings) and 6.02 (Physical Review B 82, 075208, 2010). So these values are this method's, and aren't known to be a real contact's.", "properties": {}}, "notes": ["across this face the ordered alloy is a stack of pure planes, and each face is tried with only three of its four endings, so which parent compound's layer the contact meets, and a surplus of up to a plane, needn't be a preference", "on this polar face the barrier is rough, as the potential's slope in the semiconductor's middle is followed in a straight line to the face", "every interface is clean and at 0 K; the search lets the outer 3 to 4 Å of each crystal mix, which for a reactive metal can take up most or all of the contact, as that may be only 11 Å thick", "the search is short and can miss the lowest arrangement, and the barriers have no image lowering or band bending", "the k-mesh is shifted to leave out the zone's centre, so states at a band's very edge aren't sampled; a negative barrier means that the Fermi level lies in the band, and its size is rough", "VASP supplied the band edges' small steps from the k-mesh to the true extrema, and the spin–orbit shift", "the two mixed elements' chemical potentials differ as the energies of formation of AlN and GaN do, or as nearly as the contact allows", "in choosing the cells, any more or less N than a stoichiometric face has was priced at whichever end of the semiconductor's range of chemical potentials favours it least", "AlGaN₂ is an ordered crystal, which stands for the alloy with equal parts", "the search could add or remove outer atoms, so the element that meets the contact needn't be the one that usually ends this face"], "caution": "Some of these results are doubtful; see the notes after them.", "electron_barrier_eV": 2.08, "hole_barrier_eV": 2.1, "hse06_band_gap_eV": 4.18, "interface_energy_J_per_m2": 1.51, "interface_energy_with_no_reservoir_J_per_m2": 1.64, "values_are": "means over the cells", "cells_without_a_result": 0, "barrier_standard_error_eV": 0.19, "barrier_standard_error_is": "from the 0.27 eV by which such a contact's cells usually scatter", "chemical_potentials_against_the_elements_eV": {"Al": -2.6, "Ga": -0.65, "N": -0.65, "Zn": 0.0}, "cells": [{"contact_face": "(0001)", "contact_strains_percent": [5.5, 5.5], "area_angstrom2": 60.0, "formula": "Al28Ga28N59Zn70", "electron_barrier_eV": 2.23, "hole_barrier_eV": 1.95, "interface_energy_J_per_m2": 1.36, "rough_electron_barrier_at_the_opposite_face_eV": 1.85, "k_mesh": [4, 4, 1], "largest_force_eV_per_angstrom": 0.057, "relaxation_settled": true, "thickest_mixed_layer_angstrom": 0.0, "contact_atoms": 70, "contact_atoms_over_3.6_angstrom_from_the_semiconductors": 48, "structure_from_the_learned_potential": {"lattice_angstrom": [[6.291, 5.448, 0.0], [-7.864, 2.724, 0.0], [-1.516, 1.554, 37.843]], "species": ["Zn", "Zn", "Zn", "Zn", "Zn", "Zn", "Zn", "Zn", "Zn", "Zn", "Zn", "Zn", "Zn", "Zn", "Zn", "Zn", "Zn", "Zn", "N", "N", "N", "Ga", "Ga", "Ga", "Ga", "N", "N", "Ga", "N", "N", "Ga", "N", "Ga", "N", "N", "Al", "Al", "Al", "Al", "Al", "Al", "Al", "N", "N", "N", "N", "N", "N", "N", "Ga", "Ga", "Ga", "Ga", "Ga", "Ga", "Ga", "N", "N", "N", "N", "N", "N", "N", "Al", "Al", "Al", "Al", "Al", "Al", "Al", "N", "N", "N", "N", "N", "N", "N", "Ga", "Ga", "Ga", "Ga", "Ga", "Ga", "Ga", "N", "N", "N", "N", "N", "N", "N", "Al", "Al", "Al", "Al", "Al", "Al", "Al", "N", "N", "N", "N", "N", "N", "N", "Ga", "Ga", "Ga", "Ga", "Ga", "Ga", "Ga", "N", "N", "N", "N", "N", "N", "N", "Al", "Al", "Al", "Al", "Al", "Al", "Al", "N", "N", "N", "N", "N", "N", "N", "Zn", "Zn", "Zn", "Zn", "Zn", "Zn", "Zn", "Zn", "Zn", "Zn", "Zn", "Zn", "Zn", "Zn", "Zn", "Zn", "Zn", "Zn", "Zn", "Zn", "Zn", "Zn", "Zn", "Zn", "Zn", "Zn", "Zn", "Zn", "Zn", "Zn", "Zn", "Zn", "Zn", "Zn", "Zn", "Zn", "Zn", "Zn", "Zn", "Zn", "Zn", "Zn", "Zn", "Zn", "Zn", "Zn", "Zn", "Zn", "Zn", "Zn", "Zn", "Zn"], "cartesian_positions_angstrom": [[-2.171, 4.847, -12.915], [5.153, 4.801, -12.955], [0.481, 3.882, -13.037], [-0.072, 6.636, -12.865], [-1.635, 2.05, -12.962], [1.119, 1.234, -12.928], [2.564, 5.654, -12.911], [-4.254, 2.923, -12.831], [3.096, 3.01, -12.713], [-1.614, 6.295, -10.707], [-0.248, 0.987, -10.889], [-1.36, 3.573, -10.856], [0.971, 5.094, -10.814], [-3.627, 4.518, -10.477], [3.806, 4.418, -10.493], [-5.946, 2.633, -10.408], [-3.191, 1.844, -10.57], [1.876, 2.463, -10.24], [0.267, 3.512, -9.864], [-1.794, 0.679, -9.838], [1.451, 6.636, -9.81], [0.012, 3.635, -7.968], [-1.599, 0.881, -7.96], [1.551, 6.374, -7.936], [-1.562, 6.355, -8.046], [-1.568, 2.714, -7.319], [-3.116, 5.458, -7.28], [-3.132, 3.642, -7.952], [6.288, 5.437, -7.31], [-0.02, 5.448, -7.298], [-6.28, 3.624, -7.871], [1.572, 2.718, -7.257], [3.156, 3.62, -7.827], [3.112, 5.439, -7.264], [-4.696, 2.744, -7.258], [-4.709, 2.728, -5.359], [-3.129, 5.447, -5.364], [-1.567, 2.721, -5.399], [-0.007, 5.45, -5.394], [-0.004, -0.009, -5.387], [1.57, 2.722, -5.35], [3.137, 5.45, -5.365], [-6.296, 3.627, -4.819], [3.15, 3.625, -4.818], [-3.135, 3.632, -4.816], [-1.572, 6.358, -4.812], [-1.573, 0.906, -4.827], [-0.003, 3.633, -4.822], [1.566, 6.356, -4.815], [-6.291, 3.632, -2.846], [3.145, 3.632, -2.846], [-3.145, 3.632, -2.846], [-1.573, 6.356, -2.846], [-1.573, 0.908, -2.846], [0.0, 3.632, -2.846], [1.573, 6.356, -2.846], [-4.718, 2.724, -2.178], [-3.145, 5.448, -2.178], [-1.573, 2.724, -2.178], [0.0, 5.448, -2.178], [0.0, 0.0, -2.178], [1.573, 2.724, -2.178], [3.145, 5.448, -2.178], [-4.718, 2.724, -0.286], [-3.145, 5.448, -0.286], [-1.573, 2.724, -0.286], [0.0, 5.448, -0.286], [0.0, 0.0, -0.286], [1.573, 2.724, -0.286], [3.145, 5.448, -0.286], [-6.291, 3.632, 0.286], [3.145, 3.632, 0.286], [-3.145, 3.632, 0.286], [-1.573, 6.356, 0.286], [-1.573, 0.908, 0.286], [0.0, 3.632, 0.286], [1.573, 6.356, 0.286], [-6.291, 3.632, 2.252], [3.145, 3.632, 2.252], [-3.145, 3.632, 2.252], [-1.573, 6.356, 2.252], [-1.573, 0.908, 2.252], [0.0, 3.632, 2.252], [1.573, 6.356, 2.252], [-4.718, 2.724, 2.919], [-3.145, 5.448, 2.919], [-1.573, 2.724, 2.919], [0.0, 5.448, 2.919], [0.0, 0.0, 2.919], [1.573, 2.724, 2.919], [3.145, 5.448, 2.919], [-4.719, 2.725, 4.812], [-3.143, 5.45, 4.812], [-1.571, 2.722, 4.812], [0.001, 5.448, 4.81], [0.001, 0.0, 4.808], [1.574, 2.724, 4.81], [3.147, 5.448, 4.81], [-6.296, 3.632, 5.392], [3.145, 3.633, 5.386], [-3.145, 3.632, 5.383], [-1.57, 6.36, 5.392], [-1.57, 0.903, 5.392], [0.002, 3.632, 5.386], [1.572, 6.355, 5.386], [1.569, 6.354, 7.343], [0.005, 3.63, 7.343], [3.145, 3.638, 7.343], [-3.145, 3.633, 7.34], [-6.303, 3.634, 7.352], [-1.566, 6.368, 7.352], [-1.567, 0.898, 7.352], [-1.569, 2.718, 7.996], [-4.726, 2.725, 7.996], [-3.141, 5.456, 7.996], [1.579, 2.725, 8.02], [-0.004, 5.443, 8.02], [3.142, 5.455, 8.02], [-0.0, 0.001, 8.069], [-1.564, 2.71, 9.872], [-4.734, 2.727, 9.871], [-3.134, 5.463, 9.871], [1.596, 2.726, 9.907], [3.136, 5.468, 9.908], [-0.009, 5.431, 9.907], [0.002, 0.002, 9.983], [-3.145, 3.633, 10.381], [1.545, 6.366, 10.456], [3.169, 3.653, 10.457], [0.007, 3.604, 10.457], [-6.27, 3.646, 10.518], [-1.572, 6.334, 10.517], [-1.593, 0.921, 10.519], [-3.148, 3.637, 12.28], [-0.016, 3.354, 12.376], [3.393, 3.76, 12.377], [1.343, 6.51, 12.376], [-1.573, 6.089, 12.48], [-6.061, 3.765, 12.481], [-1.806, 1.051, 12.482], [1.922, 3.096, 14.249], [2.654, 5.568, 14.244], [0.154, 4.966, 14.241], [-0.363, 7.386, 14.309], [0.078, 1.445, 14.315], [5.004, 4.797, 14.317], [-3.424, 5.103, 14.256], [-4.278, 2.661, 14.253], [-1.734, 3.146, 14.256], [1.085, 7.199, 16.448], [-1.576, 8.17, 16.543], [-1.122, 5.506, 16.348], [3.757, 6.374, 16.363], [-3.75, 6.348, 16.457], [-3.15, 3.627, 16.437], [1.57, 4.54, 16.467], [-5.799, 4.453, 16.366], [-0.493, 2.785, 16.457], [-4.741, 3.357, 18.531], [0.544, 1.522, 18.586], [-0.522, 6.932, 18.566], [-2.118, 2.383, 18.528], [4.694, 5.142, 18.583], [-2.593, 5.143, 18.529], [2.075, 6.054, 18.552], [2.637, 3.334, 18.567], [0.001, 4.211, 18.553], [1.052, 7.283, 20.648], [-1.577, 8.175, 20.675], [-1.036, 5.423, 20.638], [3.635, 6.339, 20.659], [-3.658, 6.341, 20.684], [-3.148, 3.623, 20.633], [1.577, 4.511, 20.683], [-5.754, 4.556, 20.684], [-0.555, 2.693, 20.663], [-4.715, 3.314, 22.776], [0.527, 1.504, 22.811], [-0.515, 6.979, 22.736], [-2.103, 2.401, 22.763], [4.732, 5.142, 22.79], [-2.625, 5.136, 22.749], [2.059, 6.005, 22.778], [2.61, 3.316, 22.866], [0.018, 4.224, 22.767]]}, "structure_relaxed_in_r2scan": {"lattice_angstrom": [[6.291, 5.448, 0.0], [-7.864, 2.724, 0.0], [-1.461, 1.519, 37.858]], "species": ["Zn", "Zn", "Zn", "Zn", "Zn", "Zn", "Zn", "Zn", "Zn", "Zn", "Zn", "Zn", "Zn", "Zn", "Zn", "Zn", "Zn", "Zn", "N", "N", "N", "Ga", "Ga", "Ga", "Ga", "N", "N", "Ga", "N", "N", "Ga", "N", "Ga", "N", "N", "Al", "Al", "Al", "Al", "Al", "Al", "Al", "N", "N", "N", "N", "N", "N", "N", "Ga", "Ga", "Ga", "Ga", "Ga", "Ga", "Ga", "N", "N", "N", "N", "N", "N", "N", "Al", "Al", "Al", "Al", "Al", "Al", "Al", "N", "N", "N", "N", "N", "N", "N", "Ga", "Ga", "Ga", "Ga", "Ga", "Ga", "Ga", "N", "N", "N", "N", "N", "N", "N", "Al", "Al", "Al", "Al", "Al", "Al", "Al", "N", "N", "N", "N", "N", "N", "N", "Ga", "Ga", "Ga", "Ga", "Ga", "Ga", "Ga", "N", "N", "N", "N", "N", "N", "N", "Al", "Al", "Al", "Al", "Al", "Al", "Al", "N", "N", "N", "N", "N", "N", "N", "Zn", "Zn", "Zn", "Zn", "Zn", "Zn", "Zn", "Zn", "Zn", "Zn", "Zn", "Zn", "Zn", "Zn", "Zn", "Zn", "Zn", "Zn", "Zn", "Zn", "Zn", "Zn", "Zn", "Zn", "Zn", "Zn", "Zn", "Zn", "Zn", "Zn", "Zn", "Zn", "Zn", "Zn", "Zn", "Zn", "Zn", "Zn", "Zn", "Zn", "Zn", "Zn", "Zn", "Zn", "Zn", "Zn", "Zn", "Zn", "Zn", "Zn", "Zn", "Zn"], "cartesian_positions_angstrom": [[-2.235, 4.937, -12.883], [5.082, 4.836, -12.922], [0.424, 3.939, -13.042], [-0.09, 6.675, -12.82], [-1.693, 2.033, -12.946], [1.078, 1.292, -12.914], [2.509, 5.677, -12.928], [-4.284, 2.957, -12.769], [3.015, 3.05, -12.696], [-1.613, 6.3, -10.667], [-0.316, 0.9, -10.92], [-1.286, 3.611, -10.948], [0.985, 5.091, -10.798], [-3.612, 4.531, -10.504], [3.801, 4.397, -10.443], [-5.96, 2.574, -10.427], [-3.165, 1.963, -10.456], [1.816, 2.373, -10.253], [0.275, 3.509, -9.851], [-1.829, 0.678, -9.812], [1.498, 6.618, -9.79], [0.016, 3.634, -7.965], [-1.591, 0.878, -7.946], [1.559, 6.366, -7.924], [-1.555, 6.359, -8.076], [-1.568, 2.717, -7.309], [-3.112, 5.445, -7.294], [-3.139, 3.628, -7.987], [6.301, 5.436, -7.298], [-0.019, 5.447, -7.286], [-6.276, 3.624, -7.917], [1.586, 2.716, -7.256], [3.164, 3.623, -7.874], [3.121, 5.432, -7.243], [-4.699, 2.745, -7.249], [-4.709, 2.73, -5.367], [-3.127, 5.443, -5.386], [-1.57, 2.722, -5.403], [-0.008, 5.449, -5.397], [0.003, -0.01, -5.394], [1.576, 2.719, -5.362], [3.139, 5.443, -5.363], [-6.292, 3.627, -4.804], [3.155, 3.622, -4.805], [-3.134, 3.632, -4.806], [-1.571, 6.356, -4.804], [-1.569, 0.906, -4.815], [0.001, 3.631, -4.812], [1.568, 6.357, -4.803], [-6.291, 3.632, -2.846], [3.145, 3.632, -2.846], [-3.145, 3.632, -2.846], [-1.573, 6.356, -2.846], [-1.573, 0.908, -2.846], [0.0, 3.632, -2.846], [1.573, 6.356, -2.846], [-4.718, 2.724, -2.178], [-3.145, 5.448, -2.178], [-1.573, 2.724, -2.178], [0.0, 5.448, -2.178], [0.0, 0.0, -2.178], [1.573, 2.724, -2.178], [3.145, 5.448, -2.178], [-4.718, 2.724, -0.286], [-3.145, 5.448, -0.286], [-1.573, 2.724, -0.286], [0.0, 5.448, -0.286], [0.0, 0.0, -0.286], [1.573, 2.724, -0.286], [3.145, 5.448, -0.286], [-6.291, 3.632, 0.286], [3.145, 3.632, 0.286], [-3.145, 3.632, 0.286], [-1.573, 6.356, 0.286], [-1.573, 0.908, 0.286], [0.0, 3.632, 0.286], [1.573, 6.356, 0.286], [-6.291, 3.632, 2.252], [3.145, 3.632, 2.252], [-3.145, 3.632, 2.252], [-1.573, 6.356, 2.252], [-1.573, 0.908, 2.252], [0.0, 3.632, 2.252], [1.573, 6.356, 2.252], [-4.718, 2.724, 2.919], [-3.145, 5.448, 2.919], [-1.573, 2.724, 2.919], [0.0, 5.448, 2.919], [0.0, 0.0, 2.919], [1.573, 2.724, 2.919], [3.145, 5.448, 2.919], [-4.719, 2.725, 4.817], [-3.142, 5.45, 4.816], [-1.571, 2.722, 4.817], [0.002, 5.449, 4.814], [0.002, 0.001, 4.812], [1.574, 2.725, 4.814], [3.147, 5.448, 4.814], [-6.295, 3.633, 5.39], [3.146, 3.634, 5.383], [-3.144, 3.633, 5.38], [-1.568, 6.362, 5.39], [-1.568, 0.904, 5.39], [0.003, 3.633, 5.383], [1.574, 6.356, 5.383], [1.571, 6.355, 7.346], [0.008, 3.631, 7.346], [3.148, 3.639, 7.347], [-3.142, 3.634, 7.343], [-6.301, 3.634, 7.358], [-1.563, 6.37, 7.358], [-1.562, 0.897, 7.357], [-1.566, 2.718, 7.985], [-4.723, 2.726, 7.986], [-3.139, 5.456, 7.987], [1.583, 2.727, 8.013], [-0.0, 5.442, 8.01], [3.144, 5.456, 8.011], [0.004, 0.002, 8.069], [-1.562, 2.71, 9.872], [-4.731, 2.732, 9.874], [-3.13, 5.463, 9.875], [1.596, 2.727, 9.914], [3.14, 5.468, 9.91], [-0.007, 5.433, 9.909], [0.008, 0.003, 10.004], [-3.14, 3.633, 10.366], [1.548, 6.369, 10.443], [3.173, 3.655, 10.448], [0.008, 3.605, 10.445], [-6.26, 3.653, 10.513], [-1.567, 6.331, 10.508], [-1.592, 0.922, 10.507], [-3.136, 3.61, 12.272], [-0.057, 3.377, 12.367], [3.392, 3.757, 12.371], [1.339, 6.536, 12.358], [-1.588, 6.008, 12.47], [-5.956, 3.815, 12.48], [-1.825, 1.064, 12.472], [1.875, 3.124, 14.204], [2.675, 5.563, 14.213], [0.154, 5.02, 14.185], [-0.359, 7.417, 14.226], [0.07, 1.443, 14.235], [5.011, 4.766, 14.254], [-3.489, 5.081, 14.241], [-4.26, 2.628, 14.244], [-1.708, 3.191, 14.262], [1.031, 7.191, 16.415], [-1.583, 8.148, 16.47], [-1.137, 5.448, 16.322], [3.709, 6.373, 16.362], [-3.739, 6.381, 16.434], [-3.155, 3.617, 16.404], [1.546, 4.562, 16.419], [-5.774, 4.462, 16.331], [-0.475, 2.713, 16.435], [-4.735, 3.369, 18.519], [0.528, 1.486, 18.567], [-0.545, 6.926, 18.526], [-2.124, 2.407, 18.535], [4.709, 5.154, 18.557], [-2.605, 5.126, 18.522], [2.072, 6.062, 18.524], [2.643, 3.349, 18.543], [0.002, 4.19, 18.522], [1.039, 7.28, 20.645], [-1.598, 8.175, 20.691], [-1.053, 5.434, 20.652], [3.632, 6.338, 20.688], [-3.679, 6.342, 20.702], [-3.173, 3.629, 20.659], [1.57, 4.519, 20.676], [-5.786, 4.55, 20.688], [-0.563, 2.706, 20.668], [-4.706, 3.313, 22.822], [0.537, 1.52, 22.856], [-0.514, 6.984, 22.768], [-2.073, 2.411, 22.795], [4.744, 5.156, 22.85], [-2.64, 5.125, 22.797], [2.08, 5.99, 22.812], [2.608, 3.293, 22.899], [0.019, 4.244, 22.788]]}}, {"contact_face": "(0001)", "contact_strains_percent": [3.6, 3.6], "area_angstrom2": 25.7, "formula": "Al15Ga12N27Zn23", "electron_barrier_eV": 1.93, "hole_barrier_eV": 2.26, "interface_energy_J_per_m2": 1.65, "rough_electron_barrier_at_the_opposite_face_eV": 0.98, "k_mesh": [6, 6, 1], "largest_force_eV_per_angstrom": 0.085, "relaxation_settled": true, "thickest_mixed_layer_angstrom": 0.0, "contact_atoms": 23, "contact_atoms_over_3.6_angstrom_from_the_semiconductors": 16, "structure_from_the_learned_potential": {"lattice_angstrom": [[4.718, 2.724, 0.0], [-4.718, 2.724, 0.0], [-2.047, 1.085, 36.171]], "species": ["Zn", "Zn", "Zn", "Zn", "Zn", "Zn", "Zn", "Zn", "Al", "N", "N", "N", "Al", "Al", "Ga", "Ga", "N", "N", "N", "Ga", "Al", "Al", "Al", "N", "N", "N", "Ga", "Ga", "Ga", "N", "N", "N", "Al", "Al", "Al", "N", "N", "N", "Ga", "Ga", "Ga", "N", "N", "N", "Al", "Al", "Al", "N", "N", "N", "Ga", "Ga", "Ga", "N", "N", "N", "Al", "Al", "Al", "N", "N", "N", "Zn", "Zn", "Zn", "Zn", "Zn", "Zn", "Zn", "Zn", "Zn", "Zn", "Zn", "Zn", "Zn", "Zn", "Zn"], "cartesian_positions_angstrom": [[3.159, 2.745, -15.191], [-1.568, 2.732, -15.173], [0.793, 1.35, -15.178], [0.768, 4.093, -15.182], [1.573, 2.734, -13.08], [-0.72, 1.386, -12.917], [-0.837, 4.142, -12.925], [-3.166, 2.666, -12.917], [1.576, 2.72, -10.48], [-3.144, 3.627, -9.91], [0.002, 3.629, -9.91], [3.148, 3.629, -9.91], [-4.716, 2.721, -10.476], [-1.57, 2.721, -10.478], [0.002, 3.63, -7.916], [3.146, 3.63, -7.916], [-4.717, 2.722, -7.286], [-1.571, 2.722, -7.285], [1.574, 2.722, -7.286], [-3.144, 3.63, -7.915], [-1.571, 2.724, -5.372], [0.002, -0.001, -5.372], [1.575, 2.724, -5.373], [-3.145, 3.632, -4.82], [-1.572, 0.908, -4.821], [0.001, 3.63, -4.821], [-3.145, 3.632, -2.846], [-1.573, 0.908, -2.846], [0.0, 3.632, -2.846], [-1.573, 2.724, -2.178], [0.0, 0.0, -2.178], [1.573, 2.724, -2.178], [-1.573, 2.724, -0.286], [0.0, 0.0, -0.286], [1.573, 2.724, -0.286], [-3.145, 3.632, 0.286], [-1.573, 0.908, 0.286], [0.0, 3.632, 0.286], [-3.145, 3.632, 2.252], [-1.573, 0.908, 2.252], [0.0, 3.632, 2.252], [-1.573, 2.724, 2.919], [0.0, 0.0, 2.919], [1.573, 2.724, 2.919], [-1.572, 2.725, 4.809], [0.0, 0.0, 4.81], [1.574, 2.724, 4.811], [-3.146, 3.63, 5.391], [-1.572, 0.909, 5.391], [-0.001, 3.632, 5.39], [-0.003, 3.633, 7.345], [-1.572, 0.912, 7.346], [-3.146, 3.63, 7.346], [1.572, 2.724, 8.011], [4.716, 2.724, 8.024], [-1.573, 2.726, 8.029], [1.574, 2.723, 9.885], [-0.002, 5.449, 9.906], [-1.572, 2.728, 9.915], [1.568, 0.912, 10.477], [3.14, 3.632, 10.476], [0.009, 3.631, 10.482], [1.482, 0.965, 12.407], [3.047, 3.627, 12.402], [0.163, 3.594, 12.407], [1.877, 2.482, 14.376], [-2.776, 2.353, 14.424], [-0.37, 1.095, 14.466], [-0.582, 3.842, 14.643], [1.124, 3.81, 16.633], [3.459, 2.473, 16.682], [-1.265, 2.441, 16.691], [1.108, 1.095, 16.622], [-2.841, 2.462, 18.811], [-0.469, 1.091, 18.83], [-0.458, 3.81, 18.831], [1.888, 2.444, 18.804]]}, "structure_relaxed_in_r2scan": {"lattice_angstrom": [[4.718, 2.724, 0.0], [-4.718, 2.724, 0.0], [-2.103, 1.058, 36.073]], "species": ["Zn", "Zn", "Zn", "Zn", "Zn", "Zn", "Zn", "Zn", "Al", "N", "N", "N", "Al", "Al", "Ga", "Ga", "N", "N", "N", "Ga", "Al", "Al", "Al", "N", "N", "N", "Ga", "Ga", "Ga", "N", "N", "N", "Al", "Al", "Al", "N", "N", "N", "Ga", "Ga", "Ga", "N", "N", "N", "Al", "Al", "Al", "N", "N", "N", "Ga", "Ga", "Ga", "N", "N", "N", "Al", "Al", "Al", "N", "N", "N", "Zn", "Zn", "Zn", "Zn", "Zn", "Zn", "Zn", "Zn", "Zn", "Zn", "Zn", "Zn", "Zn", "Zn", "Zn"], "cartesian_positions_angstrom": [[3.159, 2.784, -15.188], [-1.558, 2.768, -15.232], [0.806, 1.378, -15.175], [0.777, 4.113, -15.175], [1.588, 2.746, -13.043], [-0.719, 1.408, -12.942], [-0.795, 4.179, -12.941], [-3.123, 2.696, -12.953], [1.568, 2.718, -10.507], [-3.15, 3.624, -9.905], [-0.006, 3.628, -9.903], [3.143, 3.629, -9.902], [-4.725, 2.719, -10.502], [-1.577, 2.718, -10.489], [-0.003, 3.631, -7.93], [3.144, 3.63, -7.93], [-4.72, 2.722, -7.276], [-1.575, 2.723, -7.276], [1.57, 2.722, -7.278], [-3.148, 3.629, -7.931], [-1.574, 2.723, -5.377], [-0.001, -0.001, -5.376], [1.571, 2.723, -5.377], [-3.146, 3.632, -4.812], [-1.574, 0.907, -4.813], [-0.001, 3.631, -4.812], [-3.145, 3.632, -2.846], [-1.573, 0.908, -2.846], [0.0, 3.632, -2.846], [-1.573, 2.724, -2.178], [0.0, 0.0, -2.178], [1.573, 2.724, -2.178], [-1.573, 2.724, -0.286], [0.0, 0.0, -0.286], [1.573, 2.724, -0.286], [-3.145, 3.632, 0.286], [-1.573, 0.908, 0.286], [0.0, 3.632, 0.286], [-3.145, 3.632, 2.252], [-1.573, 0.908, 2.252], [0.0, 3.632, 2.252], [-1.573, 2.724, 2.919], [0.0, 0.0, 2.919], [1.573, 2.724, 2.919], [-1.568, 2.724, 4.814], [0.005, 0.001, 4.815], [1.578, 2.724, 4.817], [-3.139, 3.631, 5.387], [-1.566, 0.91, 5.386], [0.004, 3.633, 5.385], [0.008, 3.633, 7.35], [-1.559, 0.913, 7.353], [-3.133, 3.629, 7.353], [1.585, 2.725, 7.996], [4.728, 2.723, 8.012], [-1.559, 2.727, 8.022], [1.591, 2.722, 9.886], [0.015, 5.446, 9.912], [-1.552, 2.729, 9.928], [1.584, 0.913, 10.452], [3.159, 3.631, 10.455], [0.031, 3.632, 10.471], [1.46, 0.999, 12.39], [3.018, 3.614, 12.388], [0.308, 3.577, 12.402], [1.833, 2.482, 14.367], [-2.834, 2.339, 14.361], [-0.403, 1.1, 14.433], [-0.648, 3.847, 14.563], [1.066, 3.817, 16.574], [3.408, 2.465, 16.618], [-1.317, 2.448, 16.614], [1.061, 1.09, 16.578], [-2.881, 2.461, 18.726], [-0.525, 1.097, 18.74], [-0.5, 3.813, 18.732], [1.848, 2.45, 18.727]]}}], "notes_on_the_results": {"notes": ["the search could add or remove atoms at the chemical potentials given, as if from a reservoir, and the interface energy includes what that gained; had the two crystals been their only source, with pure elements left over or the alloy's proportions shifted, the same cells would give 1.64 J/m², or less if those elements reacted in turn", "the learned potential has this contact's own cell up to 12% from r²SCAN's, so its choice of cells, and the strain energy that the interface energy rests on, are less sure"]}, "run_times": ["structure search with the learned potential PET-MAD, 3 runs (75 to 185 atoms): 461 to 835 s each on 16 vCPUs (AMD EPYC).", "r²SCAN relaxation in our DFT code, 2 runs (77 to 185 atoms): 220 to 247 s each on 16 vCPUs (AMD EPYC).", "r²SCAN single point in our DFT code (185 atoms): 1,515 s on 16 vCPUs (AMD EPYC).", "r²SCAN single point in our DFT code (77 atoms): 85 s on 16 vCPUs (AMD EPYC)."]}